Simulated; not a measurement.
{"formula": "YW2Si2C", "space_group": "P4/mmm", "property": "orbital make-up of the electronic states", "method": {"name": "r²SCAN, with Löwdin's projections of the states", "program": "our DFT code", "known_error": "In our tests on 61 crystals, our DFT code and VASP agreed within 0.05 eV on a centre and 1 point on a share nine times in ten, but another choice of orbitals often changes a share by 10 to 60% of itself, and typically moves a centre by 0.1 eV, or by 0.3 for an early metal's d and 0.7 for a metal's p."}, "notes": ["Our DFT code projects the states on free atoms' orbitals, made orthogonal by Löwdin's method, and our own script averages over energy, so counts and shares are approximate.", "A shell's centre is the mean energy of the middle 80% of its filled states, over all its element's atoms, and its marks are the means around their 10% and 90% points. Its count includes its share of the bonds, so a formally empty shell has one too.", "Energies are from the Fermi level, and states are counted down to −17 eV. A shell may have gaps between its marks, so its centre is a mean and needn't be a level. Weight in a distant band can pull a mark far out, and the centre too.", "Densities of states are of both spins, and are converged to about 5%, except beside narrow peaks and in dips. Those at the Fermi level are averaged over about 0.1 eV, so beside a steep edge they take in its tail.", "The rest of the states lies in shells that aren't named, such as most elements' outer s, or in no orbital, as between the atoms. Most metals' empty p shells aren't projected on, so their neighbours' counts and shares take in part of that weight.", "The d shell of Y is wide enough to take in part of the neighbours' states, so its weight in the filled states and at the Fermi level can be too high.", "These states are calculated without spin–orbit coupling, which would split W 5d."], "values": {"filled_shells": {"Y 4d": {"electrons_per_atom": 2.1, "centre_eV": -3.41, "lower_mark_eV": null, "upper_mark_eV": -0.6}, "W 5d": {"electrons_per_atom": 5.0, "centre_eV": -3.53, "lower_mark_eV": -7.9, "upper_mark_eV": -0.8}, "Si 3p": {"electrons_per_atom": 2.9, "centre_eV": -4.12, "lower_mark_eV": -7.7, "upper_mark_eV": -1.6}, "C 2p": {"electrons_per_atom": 3.3, "centre_eV": -4.89, "lower_mark_eV": -6.9, "upper_mark_eV": -2.1}}, "states_at_the_fermi_level_per_eV_per_atom": 0.37, "mean_states_per_eV_per_atom_in_ranges_from_the_fermi_level": {"−1.5 to 0 eV": 0.4, "−0.3 to 0 eV": 0.37, "0 to 0.3 eV": 0.39, "0 to 1.5 eV": 0.51}, "shares_at_the_fermi_level_percent": {"W 5d": 56, "Si 3p": 15, "Y 4d": 14, "C 2p": 8, "the rest": 7}, "states_at_the_fermi_level_per_eV_per_atom_of_its_element": {"Y 4d": 0.32, "W 5d": 0.62, "Si 3p": 0.16, "C 2p": 0.17}}, "structure": {"cell": {"a": 4.197, "c": 5.312}, "sites": [["Y", "1a", 0, 0, 0], ["W", "2e", 0, 0.5, 0.5], ["Si", "2h", 0.5, 0.5, 0.2192], ["C", "1b", 0, 0, 0.5]], "relaxed_in": "r²SCAN", "starting_structure": "a calculated one from the Alexandria database"}, "ground_state": {"method": "r²SCAN", "program": "our DFT code", "energy_above_hull_meV_per_atom": 85, "magnetic_order": "none"}, "notes_on_the_results": {"notes": ["Part of Y 4d lies far down, among the s bands, which pull its lower mark down to −9.0 eV, so that isn't given as a value.", "Within 1.5 eV of the Fermi level the density of states, per eV and atom and averaged over about 0.1 eV, is highest (0.87) at +0.65 eV. It stays above half of that from +0.38 to +1.13 eV. Within 1.5 eV of the Fermi level it is lowest (0.26) at −0.85 eV."]}, "run_times": {"this_property": ["Our DFT code, r²SCAN single point with density of states (6 atoms, 567 k-points, 3,328-point k-mesh for the density of states): 20 s on 4 vCPUs (AMD EPYC)."]}}